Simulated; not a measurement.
{"material": "amorphous Nb₀.₅Si₀.₅O₁.₉₃N₀.₂₁ on GaN", "family": "amorphous insulators on GaN and silicon carbide", "design": {"channel": "GaN", "host": "Si", "guest": "Nb", "share": 0.5, "nitrogen": 0.1}, "what": "one periodic stack of amorphous Nb₀.₅Si₀.₅O₁.₉₃N₀.₂₁ and GaN(0001), with two interfaces", "formula": "Ga120Nb18H18N128O78Si18", "method": "Quenched from the melt with the learned potential PET-MAD, and partly relaxed in r²SCAN with the channel's inner planes held. The barriers use this stack's line-up, HSE06 edges for the channel, and dielectric-dependent PBE0 edges for the vibrating glass. The channel is two mirrored halves, whose backs are capped with hydrogen and face each other across a gap.", "check_against_measurements": {"summary": "Barriers for holes were compared with 18 photoemission values from three groups, mostly of simple oxides on GaN. A change of insulator within one group's values was 0.63 eV off, against 1.03 eV for predicting no change, but among the metal oxides alone it was hardly better than predicting no change. Barriers for electrons failed the same check (1.6 eV off, no better than no change), and oxynitrides, the interface's own dipole and the other properties are unchecked.", "properties": {"barrier for holes": {"bar": "missed, with an error in a change of 0.63 eV, where 0.5 was allowed and predicting no change gives 1.03", "least_change_taken_as_resolved": "0.65 eV"}}, "failed": {"barrier for electrons": "an error in a change of 1.63 eV, against a bar of 0.50 and 1.60 for predicting no change"}}, "known_limit": "Against 12 measured cases on GaN and SiC, ten of this method's conduction edges were within about 0.8 eV, as often high as low. MgO's was about 3 eV too low, and that of an oxide of Al and Ti 1.5 eV too high. So a change in the barrier for electrons between insulators was no better than predicting none.", "caveats": ["By our own rule, a cell is partly crystallised if its cations' strongest Bragg peak is over half a perfect crystal's. Glassy ones have 0.15 to 0.4 of it, and some lie between.", "The hybrid's gaps of these glasses can miss those of real films by about 2 eV either way. Silica's is 9.9 eV against a measured 8.9 (Afanas'ev and Stesmans, 2000), and MgO's barriers on GaN are 2.3 eV for holes and 0.1 for electrons, against a measured 1.2 and 2.8 (Supardan and colleagues, 2019)."], "against_photoemission": "This very pair wasn't compared. In the check's SiO₂ on GaN, the barrier for holes is within 0.1 eV of the median of 2 series of measurements (whose values span 1.2 eV). Nitrogen moves the valence edge, and this design may miss by another amount.", "quench_ps": 13.8, "partly_crystallised": false, "strongest_bragg_peak_of_the_cations": 0.206, "barriers_ev": {"electrons": 1.341, "holes": 1.032}, "r2scan_gap_at_one_k_point_ev": 2.074, "largest_force_left_ev_angstrom": 0.09, "structure_from_learned_potential": {"lattice_angstrom": [[9.567, 5.524, 0.0], [-9.567, 5.524, 0.0], [0.0, 0.0, 48.287]], "sites_fractional": [["Ga", 0.9985, 0.5064, 0.5809], ["Ga", 0.1643, 0.8354, 0.5809], ["Ga", 0.998, 0.0011, 0.5747], ["Ga", 0.165, 0.3386, 0.5827], ["Ga", 0.3334, 0.6664, 0.5797], ["Ga", 0.3333, 0.1746, 0.5808], ["Ga", 0.5081, 0.5012, 0.5802], ["Ga", 0.6676, 0.8368, 0.5788], ["Ga", 0.498, 0.0004, 0.581], ["Ga", 0.6597, 0.3296, 0.5831], ["Ga", 0.8227, 0.6664, 0.5839], ["Ga", 0.8339, 0.1748, 0.5804], ["N", 0.1669, 0.6695, 0.5673], ["N", 0.3304, 0.0044, 0.5683], ["N", 0.1628, 0.1712, 0.5679], ["N", 0.3368, 0.4994, 0.5692], ["N", 0.4996, 0.8348, 0.5673], ["N", 0.5004, 0.3329, 0.5664], ["N", 0.6683, 0.6733, 0.566], ["N", 0.8346, 0.0082, 0.5671], ["N", 0.6645, 0.1658, 0.5676], ["N", 0.8269, 0.501, 0.5696], ["N", 0.9975, 0.8335, 0.5676], ["N", 0.0008, 0.34, 0.5672], ["Ga", 0.1662, 0.6665, 0.5271], ["Ga", 0.333, 0.0008, 0.5276], ["Ga", 0.1678, 0.1689, 0.5268], ["Ga", 0.3342, 0.4995, 0.5278], ["Ga", 0.4999, 0.8338, 0.527], ["Ga", 0.501, 0.3333, 0.5269], ["Ga", 0.6676, 0.6671, 0.5267], ["Ga", 0.8325, 0.0015, 0.5263], ["Ga", 0.6662, 0.1671, 0.5275], ["Ga", 0.8315, 0.4997, 0.5284], ["Ga", 0.9994, 0.8314, 0.5269], ["Ga", 0.0003, 0.3344, 0.5273], ["N", 0.0, 0.5, 0.514], ["N", 0.1667, 0.8333, 0.514], ["N", 0.0, 0.0, 0.514], ["N", 0.1667, 0.3333, 0.514], ["N", 0.3333, 0.6667, 0.514], ["N", 0.3333, 0.1667, 0.514], ["N", 0.5, 0.5, 0.514], ["N", 0.6667, 0.8333, 0.514], ["N", 0.5, 0.0, 0.514], ["N", 0.6667, 0.3333, 0.514], ["N", 0.8333, 0.6667, 0.514], ["N", 0.8333, 0.1667, 0.514], ["Ga", 0.0, 0.5, 0.4735], ["Ga", 0.1667, 0.8333, 0.4735], ["Ga", 0.0, 0.0, 0.4735], ["Ga", 0.1667, 0.3333, 0.4735], ["Ga", 0.3333, 0.6667, 0.4735], ["Ga", 0.3333, 0.1667, 0.4735], ["Ga", 0.5, 0.5, 0.4735], ["Ga", 0.6667, 0.8333, 0.4735], ["Ga", 0.5, 0.0, 0.4735], ["Ga", 0.6667, 0.3333, 0.4735], ["Ga", 0.8333, 0.6667, 0.4735], ["Ga", 0.8333, 0.1667, 0.4735], ["N", 0.1667, 0.6667, 0.4602], ["N", 0.3333, 1.0, 0.4602], ["N", 0.1667, 0.1667, 0.4602], ["N", 0.3333, 0.5, 0.4602], ["N", 0.5, 0.8333, 0.4602], ["N", 0.5, 0.3333, 0.4602], ["N", 0.6667, 0.6667, 0.4602], ["N", 0.8333, 1.0, 0.4602], ["N", 0.6667, 0.1667, 0.4602], ["N", 0.8333, 0.5, 0.4602], ["N", 0.0, 0.8333, 0.4602], ["N", 1.0, 0.3333, 0.4602], ["Ga", 0.1667, 0.6667, 0.4197], ["Ga", 0.3333, 1.0, 0.4197], ["Ga", 0.1667, 0.1667, 0.4197], ["Ga", 0.3333, 0.5, 0.4197], ["Ga", 0.5, 0.8333, 0.4197], ["Ga", 0.5, 0.3333, 0.4197], ["Ga", 0.6667, 0.6667, 0.4197], ["Ga", 0.8333, 1.0, 0.4197], ["Ga", 0.6667, 0.1667, 0.4197], ["Ga", 0.8333, 0.5, 0.4197], ["Ga", 0.0, 0.8333, 0.4197], ["Ga", 1.0, 0.3333, 0.4197], ["N", 0.0, 0.5, 0.4064], ["N", 0.1667, 0.8333, 0.4064], ["N", 0.0, 0.0, 0.4064], ["N", 0.1667, 0.3333, 0.4064], ["N", 0.3333, 0.6667, 0.4064], ["N", 0.3333, 0.1667, 0.4064], ["N", 0.5, 0.5, 0.4064], ["N", 0.6667, 0.8333, 0.4064], ["N", 0.5, 0.0, 0.4064], ["N", 0.6667, 0.3333, 0.4064], ["N", 0.8333, 0.6667, 0.4064], ["N", 0.8333, 0.1667, 0.4064], ["Ga", 0.0, 0.5, 0.3659], ["Ga", 0.1667, 0.8333, 0.3659], ["Ga", 0.0, 0.0, 0.3659], ["Ga", 0.1667, 0.3333, 0.3659], ["Ga", 0.3333, 0.6667, 0.3659], ["Ga", 0.3333, 0.1667, 0.3659], ["Ga", 0.5, 0.5, 0.3659], ["Ga", 0.6667, 0.8333, 0.3659], ["Ga", 0.5, 0.0, 0.3659], ["Ga", 0.6667, 0.3333, 0.3659], ["Ga", 0.8333, 0.6667, 0.3659], ["Ga", 0.8333, 0.1667, 0.3659], ["N", 0.1667, 0.6667, 0.3527], ["N", 0.3333, 1.0, 0.3527], ["N", 0.1667, 0.1667, 0.3527], ["N", 0.3333, 0.5, 0.3527], ["N", 0.5, 0.8333, 0.3527], ["N", 0.5, 0.3333, 0.3527], ["N", 0.6667, 0.6667, 0.3527], ["N", 0.8333, 1.0, 0.3527], ["N", 0.6667, 0.1667, 0.3527], ["N", 0.8333, 0.5, 0.3527], ["N", 0.0, 0.8333, 0.3527], ["N", 1.0, 0.3333, 0.3527], ["H", 0.3333, 1.0, 0.3315], ["H", 0.1667, 0.1667, 0.3315], ["H", 0.3333, 0.5, 0.3315], ["H", 0.5, 0.8333, 0.3315], ["H", 0.6667, 0.6667, 0.3315], ["H", 0.6667, 0.1667, 0.3315], ["H", 0.8333, 0.5, 0.3315], ["H", 0.0, 0.8333, 0.3315], ["H", 1.0, 0.3333, 0.3315], ["Ga", 0.0034, 0.5051, 0.995], ["Ga", 0.1653, 0.8352, 0.0035], ["Ga", 0.9907, 0.9899, 0.9989], ["Ga", 0.1693, 0.3307, 0.9988], ["Ga", 0.3284, 0.6708, 0.9984], ["Ga", 0.3356, 0.1668, 0.0019], ["Ga", 0.4969, 0.5021, 0.0027], ["Ga", 0.6598, 0.8311, 1.0], ["Ga", 0.5014, 0.0003, 0.0012], ["Ga", 0.6645, 0.3344, 0.0068], ["Ga", 0.8282, 0.6627, 0.9982], ["Ga", 0.8361, 0.1771, 0.999], ["N", 0.1631, 0.6661, 0.0135], ["N", 0.3367, 0.0003, 0.0151], ["N", 0.1614, 0.1581, 0.0126], ["N", 0.3294, 0.5033, 0.0128], ["N", 0.4953, 0.8301, 0.0139], ["N", 0.4987, 0.3361, 0.0148], ["N", 0.6682, 0.6699, 0.0133], ["N", 0.828, 0.0031, 0.0115], ["N", 0.6677, 0.1697, 0.0142], ["N", 0.8347, 0.4995, 0.0124], ["N", 0.9923, 0.8263, 0.0138], ["N", 0.0071, 0.3413, 0.012], ["Ga", 0.1662, 0.6655, 0.0535], ["Ga", 0.3342, 0.9998, 0.0547], ["Ga", 0.165, 0.1652, 0.0533], ["Ga", 0.3315, 0.5008, 0.0534], ["Ga", 0.4987, 0.8318, 0.0538], ["Ga", 0.4988, 0.3335, 0.0553], ["Ga", 0.6682, 0.6681, 0.0537], ["Ga", 0.8327, 0.0007, 0.0529], ["Ga", 0.6672, 0.1656, 0.0547], ["Ga", 0.8367, 0.5023, 0.0536], ["Ga", 0.9985, 0.8325, 0.0539], ["Ga", 0.0018, 0.3358, 0.0526], ["N", 0.0, 0.5, 0.067], ["N", 0.1667, 0.8333, 0.067], ["N", 0.0, 0.0, 0.067], ["N", 0.1667, 0.3333, 0.067], ["N", 0.3333, 0.6667, 0.067], ["N", 0.3333, 0.1667, 0.067], ["N", 0.5, 0.5, 0.067], ["N", 0.6667, 0.8333, 0.067], ["N", 0.5, 0.0, 0.067], ["N", 0.6667, 0.3333, 0.067], ["N", 0.8333, 0.6667, 0.067], ["N", 0.8333, 0.1667, 0.067], ["Ga", 0.0, 0.5, 0.1076], ["Ga", 0.1667, 0.8333, 0.1076], ["Ga", 0.0, 0.0, 0.1076], ["Ga", 0.1667, 0.3333, 0.1076], ["Ga", 0.3333, 0.6667, 0.1076], ["Ga", 0.3333, 0.1667, 0.1076], ["Ga", 0.5, 0.5, 0.1076], ["Ga", 0.6667, 0.8333, 0.1076], ["Ga", 0.5, 0.0, 0.1076], ["Ga", 0.6667, 0.3333, 0.1076], ["Ga", 0.8333, 0.6667, 0.1076], ["Ga", 0.8333, 0.1667, 0.1076], ["N", 0.1667, 0.6667, 0.1208], ["N", 0.3333, 1.0, 0.1208], ["N", 0.1667, 0.1667, 0.1208], ["N", 0.3333, 0.5, 0.1208], ["N", 0.5, 0.8333, 0.1208], ["N", 0.5, 0.3333, 0.1208], ["N", 0.6667, 0.6667, 0.1208], ["N", 0.8333, 1.0, 0.1208], ["N", 0.6667, 0.1667, 0.1208], ["N", 0.8333, 0.5, 0.1208], ["N", 0.0, 0.8333, 0.1208], ["N", 1.0, 0.3333, 0.1208], ["Ga", 0.1667, 0.6667, 0.1614], ["Ga", 0.3333, 1.0, 0.1614], ["Ga", 0.1667, 0.1667, 0.1614], ["Ga", 0.3333, 0.5, 0.1614], ["Ga", 0.5, 0.8333, 0.1614], ["Ga", 0.5, 0.3333, 0.1614], ["Ga", 0.6667, 0.6667, 0.1614], ["Ga", 0.8333, 1.0, 0.1614], ["Ga", 0.6667, 0.1667, 0.1614], ["Ga", 0.8333, 0.5, 0.1614], ["Ga", 0.0, 0.8333, 0.1614], ["Ga", 1.0, 0.3333, 0.1614], ["N", 0.0, 0.5, 0.1746], ["N", 0.1667, 0.8333, 0.1746], ["N", 0.0, 0.0, 0.1746], ["N", 0.1667, 0.3333, 0.1746], ["N", 0.3333, 0.6667, 0.1746], ["N", 0.3333, 0.1667, 0.1746], ["N", 0.5, 0.5, 0.1746], ["N", 0.6667, 0.8333, 0.1746], ["N", 0.5, 0.0, 0.1746], ["N", 0.6667, 0.3333, 0.1746], ["N", 0.8333, 0.6667, 0.1746], ["N", 0.8333, 0.1667, 0.1746], ["Ga", 0.0, 0.5, 0.2151], ["Ga", 0.1667, 0.8333, 0.2151], ["Ga", 0.0, 0.0, 0.2151], ["Ga", 0.1667, 0.3333, 0.2151], ["Ga", 0.3333, 0.6667, 0.2151], ["Ga", 0.3333, 0.1667, 0.2151], ["Ga", 0.5, 0.5, 0.2151], ["Ga", 0.6667, 0.8333, 0.2151], ["Ga", 0.5, 0.0, 0.2151], ["Ga", 0.6667, 0.3333, 0.2151], ["Ga", 0.8333, 0.6667, 0.2151], ["Ga", 0.8333, 0.1667, 0.2151], ["N", 0.1667, 0.6667, 0.2284], ["N", 0.3333, 1.0, 0.2284], ["N", 0.1667, 0.1667, 0.2284], ["N", 0.3333, 0.5, 0.2284], ["N", 0.5, 0.8333, 0.2284], ["N", 0.5, 0.3333, 0.2284], ["N", 0.6667, 0.6667, 0.2284], ["N", 0.8333, 1.0, 0.2284], ["N", 0.6667, 0.1667, 0.2284], ["N", 0.8333, 0.5, 0.2284], ["N", 0.0, 0.8333, 0.2284], ["N", 1.0, 0.3333, 0.2284], ["H", 0.3333, 1.0, 0.2495], ["H", 0.1667, 0.1667, 0.2495], ["H", 0.3333, 0.5, 0.2495], ["H", 0.5, 0.8333, 0.2495], ["H", 0.6667, 0.6667, 0.2495], ["H", 0.6667, 0.1667, 0.2495], ["H", 0.8333, 0.5, 0.2495], ["H", 0.0, 0.8333, 0.2495], ["H", 1.0, 0.3333, 0.2495], ["Si", 0.4638, 0.0006, 0.9055], ["N", 0.4732, 0.9823, 0.6199], ["O", 0.0119, 0.2589, 0.6691], ["Si", 0.7323, 0.7496, 0.7528], ["Si", 0.9888, 0.4031, 0.8105], ["Si", 0.4802, 0.4294, 0.8229], ["O", 0.561, 0.0079, 0.9658], ["O", 0.6533, 0.6654, 0.6583], ["O", 0.209, 0.8652, 0.7788], ["O", 0.6345, 0.1174, 0.6635], ["O", 0.4074, 0.944, 0.8742], ["N", 0.2733, 0.306, 0.9063], ["O", 0.8335, 0.2428, 0.9085], ["O", 0.5685, 0.17, 0.9085], ["O", 0.8647, 0.2516, 0.9639], ["O", 0.1805, 0.881, 0.9662], ["O", 0.9921, 0.9826, 0.8908], ["O", 0.1653, 0.7199, 0.6646], ["O", 0.4076, 0.1293, 0.654], ["N", 0.3198, 0.9485, 0.9248], ["Nb", 0.9608, 0.6666, 0.6485], ["Si", 0.1618, 0.2408, 0.8139], ["O", 0.7892, 0.5146, 0.7926], ["Nb", 0.8009, 0.6869, 0.8172], ["O", 0.2167, 0.316, 0.9632], ["O", 0.9913, 0.5183, 0.6195], ["Nb", 0.417, 0.4589, 0.8923], ["Nb", 0.1859, 0.7351, 0.9367], ["O", 0.2997, 0.7033, 0.9607], ["N", 0.9486, 0.7924, 0.672], ["Nb", 0.7511, 0.4786, 0.7548], ["O", 0.9444, 0.4647, 0.6714], ["O", 0.5563, 0.0249, 0.7661], ["Nb", 0.9828, 0.3549, 0.639], ["O", 0.8381, 0.1198, 0.7588], ["Nb", 0.4743, 0.837, 0.7639], ["O", 0.6571, 0.2921, 0.7513], ["O", 0.1308, 0.1738, 0.8453], ["O", 0.6298, 0.0078, 0.7126], ["O", 0.1657, 0.8179, 0.6192], ["O", 0.0862, 0.9655, 0.7479], ["Si", 0.2453, 0.8165, 0.8717], ["Si", 0.8847, 0.5785, 0.9401], ["O", 0.7165, 0.8555, 0.6154], ["O", 0.5357, 0.9095, 0.9155], ["O", 0.7696, 0.5177, 0.6518], ["O", 0.0202, 0.196, 0.9272], ["Nb", 0.0717, 0.9322, 0.7851], ["O", 0.2258, 0.7451, 0.8412], ["N", 0.1236, 0.551, 0.7126], ["O", 0.1347, 0.372, 0.6193], ["O", 0.7096, 0.9256, 0.6696], ["O", 0.1429, 0.8821, 0.8722], ["Nb", 0.9481, 0.8832, 0.9258], ["Nb", 0.0632, 0.9805, 0.8545], ["O", 0.0693, 0.5347, 0.7885], ["Nb", 0.9951, 0.8892, 0.7105], ["O", 0.9749, 0.0286, 0.6438], ["O", 0.613, 0.786, 0.7615], ["O", 0.4396, 0.4584, 0.8533], ["Nb", 0.2302, 0.7325, 0.7039], ["Si", 0.3606, 0.2451, 0.6472], ["O", 0.2092, 0.7054, 0.8977], ["O", 0.0918, 0.1157, 0.7912], ["O", 0.3785, 0.7821, 0.7315], ["Nb", 0.7969, 0.8481, 0.6478], ["O", 0.5658, 0.3434, 0.8244], ["Si", 0.0606, 0.1429, 0.6681], ["O", 0.5993, 0.5874, 0.8115], ["Nb", 0.3235, 0.8162, 0.637], ["Nb", 0.5967, 0.6233, 0.9369], ["O", 0.7865, 0.4425, 0.9203], ["Si", 0.1758, 0.2326, 0.9345], ["Si", 0.6012, 0.9747, 0.6799], ["O", 0.4862, 0.3943, 0.6576], ["O", 0.6524, 0.5749, 0.7508], ["O", 0.8854, 0.7377, 0.6195], ["O", 0.7754, 0.601, 0.9606], ["O", 0.2268, 0.2148, 0.6651], ["O", 0.7747, 0.017, 0.9382], ["O", 0.5017, 0.5074, 0.9655], ["N", 0.9908, 0.7373, 0.9237], ["O", 0.8467, 0.2125, 0.6185], ["O", 0.6211, 0.27, 0.6193], ["Si", 0.8748, 0.1835, 0.9351], ["O", 0.3243, 0.2404, 0.6148], ["O", 0.0826, 0.3309, 0.8125], ["Si", 0.9513, 0.4553, 0.7053], ["O", 0.883, 0.86, 0.837], ["O", 0.8189, 0.2951, 0.8065], ["O", 0.3358, 0.6809, 0.6182], ["O", 0.1634, 0.0741, 0.937], ["O", 0.3295, 0.3421, 0.8073], ["O", 0.3515, 0.7429, 0.7929], ["Si", 0.7269, 0.2984, 0.9027], ["Si", 0.2771, 0.0289, 0.9484], ["N", 0.8186, 0.8084, 0.7235], ["O", 0.9329, 0.9186, 0.964], ["O", 0.5755, 0.4803, 0.9109], ["O", 0.1669, 0.9828, 0.8221], ["O", 0.0239, 0.0622, 0.6975], ["O", 0.3881, 0.1586, 0.9662], ["O", 0.7578, 0.7726, 0.9185], ["O", 0.4327, 0.8553, 0.6744], ["O", 0.846, 0.8011, 0.7792], ["O", 0.726, 0.3193, 0.869], ["Nb", 0.7571, 0.3888, 0.8332], ["O", 0.131, 0.8157, 0.7142], ["Si", 0.5435, 0.135, 0.6387], ["Si", 0.6273, 0.5199, 0.6448], ["Si", 0.6103, 0.9279, 0.9452], ["O", 0.45, 0.6161, 0.9149], ["O", 0.9684, 0.4834, 0.8369], ["O", 0.8572, 0.296, 0.7161], ["O", 0.6129, 0.523, 0.6114], ["Nb", 0.7251, 0.1503, 0.7402], ["O", 0.7928, 0.5733, 0.8457], ["Nb", 0.1682, 0.7195, 0.8039], ["N", 0.0158, 0.5727, 0.9579], ["O", 0.8785, 0.5309, 0.725], ["O", 0.997, 0.7389, 0.8069], ["O", 0.601, 0.7901, 0.9612]]}, "structure_after_r2scan": {"lattice_angstrom": [[9.567, 5.524, 0.0], [-9.567, 5.524, 0.0], [0.0, 0.0, 48.287]], "sites_fractional": [["Ga", 0.999, 0.5038, 0.5811], ["Ga", 0.1654, 0.8335, 0.581], ["Ga", 0.9981, 0.9999, 0.5763], ["Ga", 0.1655, 0.337, 0.5823], ["Ga", 0.3339, 0.6649, 0.5795], ["Ga", 0.333, 0.1712, 0.5809], ["Ga", 0.5091, 0.4993, 0.5804], ["Ga", 0.6683, 0.8344, 0.579], ["Ga", 0.4989, 0.9985, 0.5813], ["Ga", 0.659, 0.3278, 0.5836], ["Ga", 0.8244, 0.6642, 0.5838], ["Ga", 0.8339, 0.1729, 0.5804], ["N", 0.167, 0.6674, 0.5673], ["N", 0.3313, 0.0022, 0.5683], ["N", 0.1631, 0.1694, 0.568], ["N", 0.3377, 0.4982, 0.569], ["N", 0.5007, 0.8332, 0.5673], ["N", 0.4996, 0.3303, 0.5666], ["N", 0.6689, 0.6705, 0.5662], ["N", 0.8349, 0.0065, 0.5673], ["N", 0.6649, 0.1648, 0.5677], ["N", 0.8274, 0.4984, 0.5697], ["N", 0.9982, 0.8327, 0.568], ["N", 0.0012, 0.3383, 0.5672], ["Ga", 0.1662, 0.6663, 0.5272], ["Ga", 0.3333, 0.0006, 0.5278], ["Ga", 0.1674, 0.1684, 0.5271], ["Ga", 0.3344, 0.4994, 0.5278], ["Ga", 0.5002, 0.8338, 0.5271], ["Ga", 0.5009, 0.3329, 0.5271], ["Ga", 0.6676, 0.6668, 0.5268], ["Ga", 0.8329, 0.0014, 0.5266], ["Ga", 0.6661, 0.1669, 0.5276], ["Ga", 0.8315, 0.4993, 0.5286], ["Ga", 0.9995, 0.8317, 0.5272], ["Ga", 0.0003, 0.3343, 0.5273], ["N", 0.0, 0.5, 0.514], ["N", 0.1667, 0.8333, 0.514], ["N", 0.0, 0.0, 0.514], ["N", 0.1667, 0.3333, 0.514], ["N", 0.3333, 0.6667, 0.514], ["N", 0.3333, 0.1667, 0.514], ["N", 0.5, 0.5, 0.514], ["N", 0.6667, 0.8333, 0.514], ["N", 0.5, 0.0, 0.514], ["N", 0.6667, 0.3333, 0.514], ["N", 0.8333, 0.6667, 0.514], ["N", 0.8333, 0.1667, 0.514], ["Ga", 0.0, 0.5, 0.4735], ["Ga", 0.1667, 0.8333, 0.4735], ["Ga", 0.0, 0.0, 0.4735], ["Ga", 0.1667, 0.3333, 0.4735], ["Ga", 0.3333, 0.6667, 0.4735], ["Ga", 0.3333, 0.1667, 0.4735], ["Ga", 0.5, 0.5, 0.4735], ["Ga", 0.6667, 0.8333, 0.4735], ["Ga", 0.5, 0.0, 0.4735], ["Ga", 0.6667, 0.3333, 0.4735], ["Ga", 0.8333, 0.6667, 0.4735], ["Ga", 0.8333, 0.1667, 0.4735], ["N", 0.1667, 0.6667, 0.4602], ["N", 0.3333, 1.0, 0.4602], ["N", 0.1667, 0.1667, 0.4602], ["N", 0.3333, 0.5, 0.4602], ["N", 0.5, 0.8333, 0.4602], ["N", 0.5, 0.3333, 0.4602], ["N", 0.6667, 0.6667, 0.4602], ["N", 0.8333, 1.0, 0.4602], ["N", 0.6667, 0.1667, 0.4602], ["N", 0.8333, 0.5, 0.4602], ["N", 0.0, 0.8333, 0.4602], ["N", 1.0, 0.3333, 0.4602], ["Ga", 0.1667, 0.6667, 0.4197], ["Ga", 0.3333, 1.0, 0.4197], ["Ga", 0.1667, 0.1667, 0.4197], ["Ga", 0.3333, 0.5, 0.4197], ["Ga", 0.5, 0.8333, 0.4197], ["Ga", 0.5, 0.3333, 0.4197], ["Ga", 0.6667, 0.6667, 0.4197], ["Ga", 0.8333, 1.0, 0.4197], ["Ga", 0.6667, 0.1667, 0.4197], ["Ga", 0.8333, 0.5, 0.4197], ["Ga", 0.0, 0.8333, 0.4197], ["Ga", 1.0, 0.3333, 0.4197], ["N", 0.0, 0.5, 0.4064], ["N", 0.1667, 0.8333, 0.4064], ["N", 0.0, 0.0, 0.4064], ["N", 0.1667, 0.3333, 0.4064], ["N", 0.3333, 0.6667, 0.4064], ["N", 0.3333, 0.1667, 0.4064], ["N", 0.5, 0.5, 0.4064], ["N", 0.6667, 0.8333, 0.4064], ["N", 0.5, 0.0, 0.4064], ["N", 0.6667, 0.3333, 0.4064], ["N", 0.8333, 0.6667, 0.4064], ["N", 0.8333, 0.1667, 0.4064], ["Ga", 0.0, 0.5, 0.3659], ["Ga", 0.1667, 0.8333, 0.3659], ["Ga", 0.0, 0.0, 0.3659], ["Ga", 0.1667, 0.3333, 0.3659], ["Ga", 0.3333, 0.6667, 0.3659], ["Ga", 0.3333, 0.1667, 0.3659], ["Ga", 0.5, 0.5, 0.3659], ["Ga", 0.6667, 0.8333, 0.3659], ["Ga", 0.5, 0.0, 0.3659], ["Ga", 0.6667, 0.3333, 0.3659], ["Ga", 0.8333, 0.6667, 0.3659], ["Ga", 0.8333, 0.1667, 0.3659], ["N", 0.1667, 0.6667, 0.3527], ["N", 0.3333, 1.0, 0.3527], ["N", 0.1667, 0.1667, 0.3527], ["N", 0.3333, 0.5, 0.3527], ["N", 0.5, 0.8333, 0.3527], ["N", 0.5, 0.3333, 0.3527], ["N", 0.6667, 0.6667, 0.3527], ["N", 0.8333, 1.0, 0.3527], ["N", 0.6667, 0.1667, 0.3527], ["N", 0.8333, 0.5, 0.3527], ["N", 0.0, 0.8333, 0.3527], ["N", 1.0, 0.3333, 0.3527], ["H", 0.3333, 1.0, 0.3315], ["H", 0.1667, 0.1667, 0.3315], ["H", 0.3333, 0.5, 0.3315], ["H", 0.5, 0.8333, 0.3315], ["H", 0.6667, 0.6667, 0.3315], ["H", 0.6667, 0.1667, 0.3315], ["H", 0.8333, 0.5, 0.3315], ["H", 0.0, 0.8333, 0.3315], ["H", 1.0, 0.3333, 0.3315], ["Ga", 0.0054, 0.5044, 0.9954], ["Ga", 0.1672, 0.8343, 0.0036], ["Ga", 0.9919, 0.9884, 0.9988], ["Ga", 0.1703, 0.3288, 0.9988], ["Ga", 0.3297, 0.6693, 0.9985], ["Ga", 0.3373, 0.1653, 0.0017], ["Ga", 0.4979, 0.501, 0.0025], ["Ga", 0.6612, 0.8293, 0.9999], ["Ga", 0.5036, 0.9993, 0.001], ["Ga", 0.6654, 0.3334, 0.0061], ["Ga", 0.8299, 0.6614, 0.9979], ["Ga", 0.838, 0.1755, 0.9991], ["N", 0.1653, 0.6659, 0.0137], ["N", 0.3388, 0.9994, 0.0152], ["N", 0.1631, 0.1566, 0.0126], ["N", 0.3305, 0.5019, 0.0128], ["N", 0.497, 0.8289, 0.0139], ["N", 0.4996, 0.335, 0.0147], ["N", 0.6698, 0.6684, 0.0132], ["N", 0.8294, 0.0014, 0.0116], ["N", 0.6695, 0.1692, 0.014], ["N", 0.8356, 0.4986, 0.0124], ["N", 0.9941, 0.8251, 0.0138], ["N", 0.0085, 0.34, 0.0123], ["Ga", 0.1665, 0.6655, 0.0535], ["Ga", 0.3345, 0.9997, 0.0546], ["Ga", 0.1652, 0.165, 0.0533], ["Ga", 0.3316, 0.5008, 0.0533], ["Ga", 0.4988, 0.8317, 0.0537], ["Ga", 0.4991, 0.3335, 0.0551], ["Ga", 0.6684, 0.668, 0.0536], ["Ga", 0.8328, 0.0004, 0.0528], ["Ga", 0.6673, 0.1657, 0.0545], ["Ga", 0.8365, 0.5021, 0.0535], ["Ga", 0.9986, 0.8322, 0.0538], ["Ga", 0.0021, 0.3357, 0.0527], ["N", 0.0, 0.5, 0.067], ["N", 0.1667, 0.8333, 0.067], ["N", 0.0, 0.0, 0.067], ["N", 0.1667, 0.3333, 0.067], ["N", 0.3333, 0.6667, 0.067], ["N", 0.3333, 0.1667, 0.067], ["N", 0.5, 0.5, 0.067], ["N", 0.6667, 0.8333, 0.067], ["N", 0.5, 0.0, 0.067], ["N", 0.6667, 0.3333, 0.067], ["N", 0.8333, 0.6667, 0.067], ["N", 0.8333, 0.1667, 0.067], ["Ga", 0.0, 0.5, 0.1076], ["Ga", 0.1667, 0.8333, 0.1076], ["Ga", 0.0, 0.0, 0.1076], ["Ga", 0.1667, 0.3333, 0.1076], ["Ga", 0.3333, 0.6667, 0.1076], ["Ga", 0.3333, 0.1667, 0.1076], ["Ga", 0.5, 0.5, 0.1076], ["Ga", 0.6667, 0.8333, 0.1076], ["Ga", 0.5, 0.0, 0.1076], ["Ga", 0.6667, 0.3333, 0.1076], ["Ga", 0.8333, 0.6667, 0.1076], ["Ga", 0.8333, 0.1667, 0.1076], ["N", 0.1667, 0.6667, 0.1208], ["N", 0.3333, 1.0, 0.1208], ["N", 0.1667, 0.1667, 0.1208], ["N", 0.3333, 0.5, 0.1208], ["N", 0.5, 0.8333, 0.1208], ["N", 0.5, 0.3333, 0.1208], ["N", 0.6667, 0.6667, 0.1208], ["N", 0.8333, 1.0, 0.1208], ["N", 0.6667, 0.1667, 0.1208], ["N", 0.8333, 0.5, 0.1208], ["N", 0.0, 0.8333, 0.1208], ["N", 1.0, 0.3333, 0.1208], ["Ga", 0.1667, 0.6667, 0.1614], ["Ga", 0.3333, 1.0, 0.1614], ["Ga", 0.1667, 0.1667, 0.1614], ["Ga", 0.3333, 0.5, 0.1614], ["Ga", 0.5, 0.8333, 0.1614], ["Ga", 0.5, 0.3333, 0.1614], ["Ga", 0.6667, 0.6667, 0.1614], ["Ga", 0.8333, 1.0, 0.1614], ["Ga", 0.6667, 0.1667, 0.1614], ["Ga", 0.8333, 0.5, 0.1614], ["Ga", 0.0, 0.8333, 0.1614], ["Ga", 1.0, 0.3333, 0.1614], ["N", 0.0, 0.5, 0.1746], ["N", 0.1667, 0.8333, 0.1746], ["N", 0.0, 0.0, 0.1746], ["N", 0.1667, 0.3333, 0.1746], ["N", 0.3333, 0.6667, 0.1746], ["N", 0.3333, 0.1667, 0.1746], ["N", 0.5, 0.5, 0.1746], ["N", 0.6667, 0.8333, 0.1746], ["N", 0.5, 0.0, 0.1746], ["N", 0.6667, 0.3333, 0.1746], ["N", 0.8333, 0.6667, 0.1746], ["N", 0.8333, 0.1667, 0.1746], ["Ga", 0.0, 0.5, 0.2151], ["Ga", 0.1667, 0.8333, 0.2151], ["Ga", 0.0, 0.0, 0.2151], ["Ga", 0.1667, 0.3333, 0.2151], ["Ga", 0.3333, 0.6667, 0.2151], ["Ga", 0.3333, 0.1667, 0.2151], ["Ga", 0.5, 0.5, 0.2151], ["Ga", 0.6667, 0.8333, 0.2151], ["Ga", 0.5, 0.0, 0.2151], ["Ga", 0.6667, 0.3333, 0.2151], ["Ga", 0.8333, 0.6667, 0.2151], ["Ga", 0.8333, 0.1667, 0.2151], ["N", 0.1667, 0.6667, 0.2284], ["N", 0.3333, 1.0, 0.2284], ["N", 0.1667, 0.1667, 0.2284], ["N", 0.3333, 0.5, 0.2284], ["N", 0.5, 0.8333, 0.2284], ["N", 0.5, 0.3333, 0.2284], ["N", 0.6667, 0.6667, 0.2284], ["N", 0.8333, 1.0, 0.2284], ["N", 0.6667, 0.1667, 0.2284], ["N", 0.8333, 0.5, 0.2284], ["N", 0.0, 0.8333, 0.2284], ["N", 1.0, 0.3333, 0.2284], ["H", 0.3333, 1.0, 0.2495], ["H", 0.1667, 0.1667, 0.2495], ["H", 0.3333, 0.5, 0.2495], ["H", 0.5, 0.8333, 0.2495], ["H", 0.6667, 0.6667, 0.2495], ["H", 0.6667, 0.1667, 0.2495], ["H", 0.8333, 0.5, 0.2495], ["H", 0.0, 0.8333, 0.2495], ["H", 1.0, 0.3333, 0.2495], ["Si", 0.4706, 0.9959, 0.9055], ["N", 0.4765, 0.9766, 0.6202], ["O", 0.0164, 0.2473, 0.6685], ["Si", 0.7352, 0.7256, 0.7531], ["Si", 0.0076, 0.3955, 0.8108], ["Si", 0.4937, 0.4147, 0.823], ["O", 0.5662, 0.0043, 0.9659], ["O", 0.6554, 0.6561, 0.658], ["O", 0.2159, 0.8566, 0.7786], ["O", 0.6424, 0.1118, 0.6634], ["O", 0.416, 0.9396, 0.8742], ["N", 0.2814, 0.3022, 0.9071], ["O", 0.8476, 0.2443, 0.9086], ["O", 0.5799, 0.164, 0.9087], ["O", 0.8716, 0.2452, 0.9638], ["O", 0.1879, 0.8783, 0.9663], ["O", 0.0026, 0.9752, 0.8909], ["O", 0.17, 0.7126, 0.6648], ["O", 0.4156, 0.1231, 0.6556], ["N", 0.3262, 0.9468, 0.9247], ["Nb", 0.9611, 0.6526, 0.6487], ["Si", 0.1778, 0.2306, 0.8139], ["O", 0.804, 0.5009, 0.7934], ["Nb", 0.8112, 0.6737, 0.8176], ["O", 0.2181, 0.3124, 0.9635], ["O", 0.9944, 0.5104, 0.6195], ["Nb", 0.4239, 0.4518, 0.8921], ["Nb", 0.1914, 0.7334, 0.9368], ["O", 0.3042, 0.6997, 0.9608], ["N", 0.9507, 0.78, 0.6717], ["Nb", 0.763, 0.4622, 0.7554], ["O", 0.9492, 0.4541, 0.6718], ["O", 0.5807, 0.0129, 0.7671], ["Nb", 0.9867, 0.346, 0.6392], ["O", 0.8559, 0.0981, 0.7569], ["Nb", 0.4863, 0.8252, 0.7642], ["O", 0.6745, 0.2769, 0.7519], ["O", 0.1471, 0.1653, 0.8453], ["O", 0.6398, 0.9997, 0.712], ["O", 0.1704, 0.814, 0.6191], ["O", 0.087, 0.9547, 0.7478], ["Si", 0.255, 0.8092, 0.8719], ["Si", 0.8903, 0.5746, 0.9401], ["O", 0.7209, 0.8457, 0.615], ["O", 0.536, 0.8997, 0.9159], ["O", 0.7683, 0.5044, 0.6522], ["O", 0.0237, 0.183, 0.9273], ["Nb", 0.0785, 0.9193, 0.7846], ["O", 0.2355, 0.7335, 0.8421], ["N", 0.1373, 0.5444, 0.7119], ["O", 0.1384, 0.3651, 0.6192], ["O", 0.7144, 0.9172, 0.6687], ["O", 0.1506, 0.8719, 0.8726], ["Nb", 0.9516, 0.8791, 0.9255], ["Nb", 0.0746, 0.9708, 0.8541], ["O", 0.0866, 0.5284, 0.789], ["Nb", 0.9966, 0.8744, 0.7105], ["O", 0.9807, 0.0184, 0.6423], ["O", 0.6158, 0.7619, 0.7618], ["O", 0.4518, 0.4404, 0.8536], ["Nb", 0.2396, 0.7268, 0.704], ["Si", 0.3617, 0.2326, 0.6481], ["O", 0.2198, 0.7013, 0.8984], ["O", 0.1047, 0.1039, 0.7916], ["O", 0.3866, 0.7809, 0.7322], ["Nb", 0.8011, 0.8372, 0.6474], ["O", 0.5796, 0.3292, 0.8241], ["Si", 0.0609, 0.128, 0.6676], ["O", 0.6099, 0.5727, 0.8118], ["Nb", 0.3246, 0.8093, 0.6371], ["Nb", 0.6008, 0.6164, 0.9366], ["O", 0.7925, 0.4385, 0.9201], ["Si", 0.181, 0.2276, 0.935], ["Si", 0.6077, 0.9677, 0.6794], ["O", 0.4846, 0.3858, 0.6576], ["O", 0.6579, 0.5517, 0.7516], ["O", 0.8863, 0.7257, 0.6198], ["O", 0.7789, 0.597, 0.9602], ["O", 0.2277, 0.197, 0.6667], ["O", 0.7762, 0.0123, 0.9373], ["O", 0.5036, 0.5036, 0.9654], ["N", 0.9961, 0.7333, 0.9238], ["O", 0.8496, 0.2057, 0.6184], ["O", 0.6226, 0.2638, 0.6196], ["Si", 0.8813, 0.1779, 0.935], ["O", 0.3211, 0.2215, 0.616], ["O", 0.1033, 0.3252, 0.8126], ["Si", 0.9643, 0.4457, 0.7057], ["O", 0.8941, 0.8489, 0.8366], ["O", 0.8383, 0.2851, 0.8063], ["O", 0.3369, 0.6752, 0.6179], ["O", 0.1701, 0.0706, 0.9377], ["O", 0.3452, 0.3283, 0.8069], ["O", 0.3648, 0.7428, 0.7937], ["Si", 0.737, 0.2945, 0.9025], ["Si", 0.2838, 0.0259, 0.9485], ["N", 0.8214, 0.7862, 0.7238], ["O", 0.9372, 0.9155, 0.964], ["O", 0.5805, 0.4722, 0.9116], ["O", 0.1752, 0.9666, 0.8227], ["O", 0.0125, 0.0412, 0.6964], ["O", 0.3949, 0.1551, 0.9666], ["O", 0.7612, 0.768, 0.9185], ["O", 0.4386, 0.8507, 0.6742], ["O", 0.8524, 0.7804, 0.7791], ["O", 0.7369, 0.311, 0.8688], ["Nb", 0.7715, 0.3764, 0.8324], ["O", 0.1325, 0.802, 0.7145], ["Si", 0.5486, 0.1288, 0.6391], ["Si", 0.6277, 0.5095, 0.6448], ["Si", 0.6134, 0.9226, 0.9453], ["O", 0.4566, 0.6104, 0.9139], ["O", 0.9832, 0.4721, 0.8373], ["O", 0.8767, 0.2865, 0.7168], ["O", 0.6124, 0.5125, 0.6114], ["Nb", 0.7437, 0.1363, 0.74], ["O", 0.8067, 0.5606, 0.8457], ["Nb", 0.1794, 0.7127, 0.8046], ["N", 0.0199, 0.5699, 0.9584], ["O", 0.8905, 0.5187, 0.7257], ["O", 0.0077, 0.7271, 0.8072], ["O", 0.6055, 0.786, 0.9613]]}, "definitions": "The barrier for holes is the channel's valence edge less the insulator's, and that for electrons is the insulator's conduction edge less the channel's. By our own rule, the glass's valence edge passes over one filled level for every 20 anions, which in oxides usually puts it 0.2 to 0.7 eV under the highest, and with nitrogen can put it further. Its conduction edge passes over up to as many empty levels that are spread over fewer than ten atoms.", "run_times": ["r²SCAN and HSE06 on the channel's crystal (4 atoms): 11 s on 16 vCPUs (Intel Xeon).", "melt, quench and vibrations of the glass with PET-MAD, 6 runs (107 atoms): 1,673 to 2,183 s each on 4 vCPUs (AMD EPYC).", "r²SCAN relaxation of the glass in the DFT code, 6 runs (107 atoms): 275 to 1,195 s each on 16 vCPUs (Intel Xeon).", "levels of the glass in the DFT code, once with HSE06 and twice with dielectric-dependent PBE0, 6 runs (107 atoms): 284 to 1,560 s each on 16 vCPUs (Intel Xeon).", "melt and quench of the insulator on the channel with PET-MAD, 10 runs (290 atoms): 813 to 2,011 s each on 16 vCPUs (AMD EPYC, Intel Xeon).", "r²SCAN relaxation of the stack in the DFT code, 10 runs (380 atoms): 601 to 1,205 s each on 16 vCPUs (Intel Xeon)."]}